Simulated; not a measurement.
{"formula": "NbSe3", "space_group": "P2_1/m", "property": "relaxed structure and ground state", "method": {"name": "rev-vdW-DF2", "program": "VASP 6.6.1", "in_general": "The crystal is relaxed with density functional theory in VASP, a plane-wave PAW code, using rev-vdW-DF2, a nonlocal van der Waals functional, with spin. DFT starts from a learned potential's guess (PET-MAD or PET-OMat) where that lies near the starting structure, and from the starting structure too where the guess goes far. A few collinear magnetic orders are tried wherever a moment survives, and the relaxation keeps the starting symmetry unless such an order lowers it. All this is at 0 K, for perfectly ordered crystals, without zero-point energy, spin–orbit coupling or a Hubbard U. VASP gives the energies, forces and stresses, and our own optimiser moves the atoms and the cell, with the stress corrected for the finite cutoff."}, "structure": {"cell": {"a": 10.069, "b": 3.486, "c": 15.578, "beta": 108.17}, "sites": [["Nb", "2e", 0.0375, 0.25, 0.3823], ["Nb", "2e", 0.3313, 0.25, 0.0379], ["Nb", "2e", 0.3889, 0.25, 0.7077], ["Se", "2e", 0.1243, 0.25, 0.5676], ["Se", "2e", 0.403, 0.25, 0.2236], ["Se", "2e", 0.462, 0.25, 0.9056], ["Se", "2e", 0.5775, 0.25, 0.4117], ["Se", "2e", 0.7508, 0.25, 0.5841], ["Se", "2e", 0.7801, 0.25, 0.2512], ["Se", "2e", 0.8301, 0.25, 0.0781], ["Se", "2e", 0.8418, 0.25, 0.9247], ["Se", "2e", 0.934, 0.25, 0.7386]], "relaxed_in": "rev-vdW-DF2", "starting_structure": "a measured one from the Crystallography Open Database", "before_relaxation": {"space_group": "P2_1/m", "cell": {"a": 10.009, "b": 3.48, "c": 15.497, "beta": 108.04}, "sites": [["Nb", "2e", 0.0347, 0.25, 0.3815], ["Nb", "2e", 0.3329, 0.25, 0.0387], ["Nb", "2e", 0.3897, 0.25, 0.7059], ["Se", "2e", 0.1244, 0.25, 0.5665], ["Se", "2e", 0.4029, 0.25, 0.2241], ["Se", "2e", 0.4613, 0.25, 0.9054], ["Se", "2e", 0.5775, 0.25, 0.4131], ["Se", "2e", 0.7533, 0.25, 0.5877], ["Se", "2e", 0.7785, 0.25, 0.2512], ["Se", "2e", 0.8312, 0.25, 0.0755], ["Se", "2e", 0.842, 0.25, 0.9246], ["Se", "2e", 0.9355, 0.25, 0.739]]}}, "values": {"volume_Å3_per_atom": 21.64, "density_g_per_cm3": 6.33, "formation_energy_eV_per_atom": -0.706, "band_gap_eV": 0.0, "magnetic_order": "none"}, "measured": ["Measured at 145 K: a = 10.009 Å, b = 3.480 Å, c = 15.497 Å and β = 108.04° (Hodeau et al., Journal of Physics C Solid State Physics, 1978; COD 1009037). The relaxed volume is 1.2% larger. In the measured cell, the relaxed fractional coordinates put every atom within 0.06 Å of its measured place."], "notes_on_the_results": {"notes": ["Relaxed NbSe₃: space group P2_1/m, 24 atoms in the primitive cell, 21.64 Å³ per atom, 6.33 g/cm³", "Neighbours: Nb1 and Nb2 have 8 Se at 2.65 to 2.77 Å. Nb3 has 8 Se at 2.65 to 2.94 Å. Se1 and Se3 have 4 Nb at 2.65 to 2.94 Å. Se2 and Se6 have 3 Nb at 2.65 to 2.75 Å and 1 Se at 2.89 to 2.91 Å. Se4 and Se5 have 2 Nb at 2.65 to 2.68 Å and 2 Se at 2.54 to 2.91 Å. Se7 has 2 Se at 2.43 and 2.89 Å and 2 Nb at 2.67 Å. Se8 and Se9 have 1 Se at 2.43 to 2.54 Å and 2 Nb at 2.65 to 2.66 Å. The shortest Nb–Nb distance is 3.49 Å.", "The strongest bonds, judged by their lengths, form layers, and the shortest contact between those is Se–Se at 3.31 Å.", "DFT ends in this structure both from the starting structure and from a learned potential's guess.", "Formation energy: −0.706 eV per atom, from bcc Nb (space group Im-3m) and trigonal Se (space group P3_121).", "Magnetism: no moments. No lower state came from starting with parallel spins.", "Band gap (rev-vdW-DF2): none, so it is a metal. The density of states at the Fermi level, averaged over about 0.1 eV, is 0.18 per eV per atom."]}, "run_times": {"this_calculation": ["The learned potential PET-MAD, first guess at the structure, which DFT may not use (24 atoms): 16 s on 4 vCPUs (AMD EPYC).", "VASP, rev-vdW-DF2 single point, 4 runs (24 atoms, light settings): from 3.7 min (12 k-points, spin-polarised) to 6.1 min (15 k-points, spin-polarised) on 32 vCPUs, summing to 21 min.", "The learned potential PET-OMat, finite-difference Hessian to precondition DFT's relaxation, 3 runs (24 atoms): 11 to 14 s each on 4 vCPUs (AMD EPYC), summing to 38 s.", "VASP, rev-vdW-DF2 relaxation, 3 runs (24 atoms): from 6.7 min (18 k-points, 4 steps) to 20 min (36 k-points, 9 steps) on 32 vCPUs (AMD EPYC), summing to 41 min.", "VASP, rev-vdW-DF2 single point with band energies (24 atoms, 84 k-points, bands at 88 k-points): 16 min on 32 vCPUs (AMD EPYC).", "Together these used 42 vCPU-hours."]}}